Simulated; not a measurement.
{"formula": "HfBi", "space_group": "P2_13", "property": "optical response and colour of a metal", "method": {"name": "r²SCAN", "program": "dft", "known_error": "In our tests on 21 metals, its reflectance near 633 nm missed the measured one by 4 percentage points in the median, but by 19 to 28 in copper, TiN and AuAl₂, and in an earlier test by 38 in VN."}, "notes": ["The spectrum is that of independent particles, without local fields or spin–orbit coupling. The free electrons' damping isn't calculated, but taken as 0.1 eV. The transitions between bands are smeared by 0.1 eV, and their lifetimes, which would smooth peaks and dips, are left out.", "A reflectance is a flat surface's at normal incidence, and the colour is that of its mirror reflection in daylight. They and ε are means over polarisations. The film is free-standing and has that mean ε, and the sunlight is AM1.5G. The sphere is far smaller than the wavelength, and a value for a range is a mean over photon energy.", "The lowest plasmon is taken as the first energy at which ε₁ rises through zero with an ε₂ under 2, or under 5 if that zero is sharp. The strongest peak of energy loss can lie far higher. Over 8 eV ε₁ often grazes zero, so the plasmon can be many eV wide, and another zero could have counted. Its energy hasn't been tested against measurement."], "values": {"unscreened_plasma_energy_of_free_electrons_eV": 3.94, "lowest_plasmon_eV": 16.6, "interband_onset_eV": null, "reflectance_percent": {"450 nm": 49, "550 nm": 48, "633 nm": 48, "650 nm": 48}, "permittivity_at_633_nm": {"ε1": 8.4, "ε2": 19}, "interband_ε2": {"0.5 eV": 27, "0.75 eV": 20, "1 eV": 19, "1.25 eV": 22, "1.5 eV": 21, "2 eV": 19, "3 eV": 19, "5 eV": 12}, "colour_CIELAB": {"L*": 75, "a*": 0, "b*": -1, "C*": 1}, "sunlight_absorbed_by_an_opaque_piece_percent": 49, "daylight_through_a_10_nm_film_percent": 23, "absorption_of_a_small_sphere_in_water_um2_per_um3": {"400 to 700 nm": 10, "700 to 1350 nm": 4.9}, "mean_interband_ε2_from_800_to_2500_nm": 21}, "structure": {"cell": {"a": 5.758}, "sites": [["Hf", "4a", 0.1067, 0.1067, 0.1067], ["Bi", "4a", 0.4061, 0.4061, 0.4061]], "relaxed_in": "r²SCAN", "starting_structure": "a guess, made by putting other elements into another crystal's structure, and relaxing or resizing it with learned potentials"}, "ground_state": {"method": "r²SCAN", "program": "dft", "energy_above_hull_meV_per_atom": 23, "magnetic_order": "none"}, "notes_on_the_results": {"notes": ["The mean ε₁ first rises through zero at 0.83 eV, but with an ε₂ of 20 that is too damped to count as a plasmon. The lowest zero that is sharp, or has little loss, is the plasmon at 16.60 eV.", "The mean ε₂ of the transitions between bands is already over 1 at 0.3 eV, the lowest energy that is looked at, so no onset is given. A clear window, in which it stays under 1 just above the plasmon, is looked for only where the plasmon lies under 5 eV.", "The absorption of a small sphere of it in water has no strong, clear peak between 0.5 and 5 eV, but rises to 45 μm² per μm³ by 5 eV. The sphere's plasmon needs ε₁ near −3.5 and a small ε₂.", "The remaining notes are on the crystal's structure and ground state.", "The crystal lies 23 meV per atom above another structure of this formula, one from the Materials Project in space group Cmcm."]}, "run_times": {"this_property": ["r²SCAN single point with independent-particle optics (8 atoms, 432 k-points, 157 bands, k·p interpolation between the k-points): 82 s on 4 vCPUs (AMD EPYC)."]}}